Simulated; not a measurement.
{"formula": "ScO", "space_group": "Fm-3m", "property": "relaxed structure and formation energy", "method": {"name": "r²SCAN", "program": "dft", "known_error": "On oxides and halides in our tests, it missed measured formation enthalpies by 0.07 eV per atom and volumes by 1% on average. Its competing phases and elements may have used any of our builds. Put on one zero, their energies agreed within 0.13 meV per atom in nine of ten, but about one magnetic run in fifty ended in another state."}, "notes": ["A learned potential took the relaxation's first steps, and DFT finished it. No distortion of lower symmetry was looked for, except any that an order of spins or orbitals brings, so the crystal may be unstable against one.", "The hull is built from a list of measured and predicted phases of these elements, in the same method. Most of those were relaxed by a learned potential and then loosely by DFT, which in a few left the potential's cell as it was.", "In our tests the cohesive energies of 22 transition metals missed by 0.4 eV per atom on average, and a compound carries its elements' errors in proportion.", "The states at the Fermi level are averaged over about 0.1 eV.", "The formation energy is relative to hcp Sc (ferromagnetic in r²SCAN, unlike the real metal; the moments lower that metal by about 40 meV per Sc atom) and O₂ molecules.", "Our list of phases has no other structure of this formula, so none was compared."], "structure": {"cell": {"a": 4.444}, "sites": [["Sc", "4a", 0, 0, 0], ["O", "4b", 0.5, 0.5, 0.5]], "relaxed_in": "r²SCAN", "before_relaxation": {"source": "a calculated one from the Alexandria database", "space_group": "Fm-3m", "cell": {"a": 4.478}, "sites": [["Sc", "4a", 0, 0, 0], ["O", "4b", 0.5, 0.5, 0.5]]}}, "values": {"formation_energy_eV_per_atom": -3.116, "energy_above_hull_meV_per_atom": 98, "cohesive_energy_eV_per_atom": 6.55, "band_gap_eV": 0.0, "states_at_fermi_level_per_eV_per_atom": 0.45, "unenhanced_sommerfeld_coefficient_mJ_per_K2_per_mol_of_atoms": 1.07, "density_g_per_cm3": 4.61, "volume_Å3_per_atom": 10.97, "magnetic_order": "none", "dimensions_of_bonding": 3, "is_polar": false, "nearest_neighbours_Å": {"Sc–O": 2.22}, "neighbours": {"Sc": "6 O at 2.22 Å [ScO₆ octahedron]", "O": "6 Sc at 2.22 Å"}, "shortest_distances_of_other_pairs_Å": {"Sc–Sc": 3.14}, "lowest_mixture_of_other_formulas": [{"formula": "Sc2O3", "space_group": "Ia-3", "share_of_atoms": 0.833, "formation_energy_eV_per_atom": -3.857, "structure_is_from": "the Materials Project"}, {"formula": "Sc", "share_of_atoms": 0.167}], "energy_above_that_mixture_meV_per_atom": 98}, "notes_on_the_results": {"notes": ["Through its 6 O, Sc shares edges with 12 Sc, and corners with 6 Sc (Sc–O–Sc 180°).", "The relaxed crystal is itself among the listed phases, one from the Materials Project, and the Materials Project or the COD lists a sample in its space group.", "No lower state came from starting with parallel spins."]}, "run_times": {"relaxation_and_ground_state": ["The learned potential PET-MAD, first guess at the structure, which DFT may not use (2 atoms): 13 s on 4 vCPUs (AMD EPYC).", "r²SCAN single point, 4 runs (2 atoms): from 3 s (9×9×9 k-mesh, light settings) to 5 s (9×9×9 k-mesh, spin-polarised, light settings) on 4 vCPUs (AMD EPYC), summing to 17 s.", "r²SCAN relaxation, 2 runs (2 atoms, 4 steps): 6 s (16×16×16 k-mesh) and 10 s (21×21×21 k-mesh) on 4 vCPUs (AMD EPYC).", "r²SCAN single point with band energies (2 atoms, 2,000 k-points, bands at 298 k-points): 6 s on 4 vCPUs (AMD EPYC).", "Together these used 3.5 vCPU-minutes."]}}